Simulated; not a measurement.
{"material": "amorphous SiO₂/largely crystalline HfO₂ with an oxide layer of 50% Al and 50% Tm", "family": "dipole layers between amorphous silica and largely crystalline hafnia", "design": {"dopant": "Tm", "codopant": "Al", "share": 50}, "added_cations_1e14_per_cm2": {"Al": 3.63, "Tm": 3.63}, "method": "Learned potentials made this structure. NEP89 quenched the two films, and PET-MAD relaxed them, and then, with every mass set to 25 u, melted the middle of the stack at 5000 K, held it at 3200 K for 4.5 ps, cooled it to 1400 K in 9 ps and then to 100 K, and relaxed it. r²SCAN in our DFT code at 500 eV (PAW, Γ point, dipole correction) then relaxed it for up to 12 steps, towards 0.12 eV/Å. Atoms tagged 0 stayed where the potentials put them, and those tagged 2 moved as one body. The undoped stacks' and crystalline oxides' values were calculated beforehand in our DFT code, with the same PAW files. A threshold shift is the vacuum step of a blank, which is the same stack with a layer of HfO₂, less this stack's. The learned potential is poor for open 4f shells, so it melted Lu in place of Tm, and only the DFT relaxation tells the two apart. There Tm is trivalent, with its 4f electrons held in the core, so their levels are left out of the gap.", "check_against_measurements": "This method missed its check: for six elements, differences between mean shifts were 0.32 V off, where 0.25 was allowed and predicting no change gives 0.44. That supports a large change's direction, and not its size. The other quantities are unchecked. Measured with Al alone, in other stacks: +40 mV for each 10¹⁴/cm² (Suarez-Segovia et al., IEEE Electron Device Letters), and +0.12 V for 0.56 nm of its oxide (Zheng et al., IEEE Transactions on Electron Devices, 2022). No measured shift was compared for Tm.", "limits": "There is no silicon channel, gate metal or fixed charge, and the layer was put at the interface by hand. The potentials have no explicit long-range electrostatics. PET-MAD's energies favour large dipoles more than r²SCAN's do, so it probably exaggerates differences between layers. The slab's free faces can set its gap. The melt's height is fixed by an assumed volume for each oxide, which the added thickness mostly repeats.", "note": "This is one small glass. Its step scatters from glass to glass by 0.6 to 1.2 V, depending on the layer, so only the mean of many is a prediction. A state's shares are as our DFT code divides it among the atoms, and another division would give other shares.", "caution": "Some of these results are doubtful; see the notes after them.", "zero_of_the_shifts": "The blank only adds HfO₂ to HfO₂, which should shift nothing, yet its vacuum step lies 0.26 ± 0.05 V from that of the stack with no layer, for an unknown cause. So the zero of these shifts is unsure by about that much, and those from the blank were mostly more negative than the measured ones. This layer's mean shift is negative from the blank and positive from the stack with no layer, so the calculation doesn't show which way it moves a threshold.", "threshold_shift_of_all_cells_V": {"mean": -0.088, "standard_error": 0.086, "cells": 127, "mean_from_the_stack_with_no_layer": 0.173}, "r2SCAN": {"vacuum_step_hafnia_less_silica_eV": -1.319, "slab_gap_eV": 4.186, "highest_filled_state_shares": {"O": 0.96, "Si": 0.0, "Hf": 0.04, "Tm": 0.0, "Al": 0.0}, "lowest_empty_state_shares": {"O": 0.47, "Si": 0.01, "Hf": 0.49, "Tm": 0.02, "Al": 0.01}, "threshold_shift_V": -0.02, "largest_force_left_eV_per_angstrom": 0.117, "dopants": {"Al": {"effective_coordination_number": 4.14, "oxygen_bond_angstrom": 1.805, "share_of_its_oxygens_on_Si": 0.31, "share_of_its_oxygens_on_Hf": 0.54}, "Tm": {"effective_coordination_number": 5.14, "oxygen_bond_angstrom": 2.23, "share_of_its_oxygens_on_Si": 0.7, "share_of_its_oxygens_on_Hf": 0.25}}, "Si_O_Si_bridges": 42, "oxygens_on_one_Si": 14, "O_O_bonds": 0}, "structure_from_the_learned_potentials": {"cell_angstrom": [10.5, 10.5, 29.0], "elements": "O Si O O O O Si O O O Si O O O Si O O Si O Si O Si O O O Si O Si Si O Si Si O O O O Si O O O O O Si O O O O O Si Si Si Si O O O O O O O O Si O O Si Si Si O O Si O Si O Hf O O O Hf Hf Hf O O O Hf Hf O O O Hf Hf O O Hf O O O O Hf O O Hf Hf Hf O O O O O O Hf O Hf O O O O O Hf O Hf Hf O Hf O Hf O O O O O O Hf O Hf O O O O O Hf Hf O O O O O O O Tm Tm O Al Al O Tm Al O O Tm O O Al O O O", "tags": "10101111011001011011101010001011110111000010000100101010010000010110110022222221112212211212111112211222112221112121212121212121221122121211121111111111111111111111", "positions_angstrom": [[7.116, 0.172, 16.384], [9.276, 6.598, 8.877], [2.497, 0.276, 11.163], [2.996, 5.014, 5.16], [6.648, 0.124, 13.795], [7.569, 7.992, 12.122], [9.9, 4.509, 12.572], [10.305, 10.24, 11.513], [1.563, 6.036, 6.891], [8.535, 6.334, 10.281], [1.037, 0.723, 11.739], [9.256, 2.443, 7.444], [2.486, 1.594, 8.884], [4.194, 0.958, 13.12], [8.118, 1.306, 7.333], [7.359, 1.136, 11.433], [1.401, 8.609, 13.745], [5.619, 5.34, 8.431], [1.053, 0.924, 13.431], [3.423, 0.612, 9.878], [9.277, 3.208, 13.314], [3.418, 9.474, 7.414], [4.239, 5.222, 12.178], [8.483, 7.932, 8.358], [5.534, 3.215, 12.552], [4.455, 5.193, 5.862], [5.246, 6.572, 5.5], [1.819, 4.564, 6.227], [4.342, 2.528, 13.432], [4.248, 5.209, 7.52], [2.601, 4.879, 12.554], [0.861, 3.63, 10.353], [0.921, 4.6, 13.21], [10.032, 4.336, 10.969], [0.328, 7.123, 8.823], [6.664, 5.553, 12.135], [5.037, 10.223, 13.807], [0.532, 6.787, 15.364], [0.644, 3.569, 8.731], [4.739, 2.2, 7.577], [10.146, 8.079, 6.449], [4.772, 8.794, 6.838], [7.99, 6.5, 11.783], [6.522, 4.073, 7.911], [7.016, 1.912, 6.299], [3.622, 9.763, 9.016], [6.17, 6.789, 7.958], [4.934, 1.187, 10.209], [5.922, 2.996, 6.82], [5.887, 7.631, 6.585], [6.52, 1.73, 10.151], [8.675, 8.676, 6.933], [2.124, 4.499, 10.983], [8.685, 10.321, 6.981], [0.845, 2.195, 11.092], [0.257, 4.085, 6.124], [2.465, 3.141, 6.748], [9.101, 5.891, 12.813], [2.119, 8.528, 7.267], [7.323, 1.287, 8.748], [10.026, 3.853, 7.577], [3.101, 0.407, 6.681], [5.366, 3.873, 5.56], [5.604, 4.504, 11.319], [0.922, 7.451, 7.33], [5.569, 0.405, 16.651], [6.466, 3.343, 10.419], [9.201, 5.213, 7.978], [1.841, 7.333, 14.616], [5.253, 5.395, 9.972], [3.167, 1.871, 7.429], [7.318, 8.254, 6.095], [9.695, 2.31, 22.311], [8.34, 9.314, 23.771], [3.089, 5.81, 23.781], [8.34, 5.81, 23.773], [9.708, 5.809, 22.304], [7.038, 4.058, 23.41], [9.708, 9.311, 22.302], [10.223, 5.995, 20.253], [5.736, 7.138, 17.882], [5.541, 5.682, 15.502], [1.793, 7.56, 23.411], [7.045, 7.561, 23.402], [2.059, 5.772, 19.21], [8.281, 0.574, 21.821], [5.89, 2.312, 23.839], [8.733, 3.991, 16.908], [6.294, 7.559, 19.918], [3.032, 4.052, 21.83], [7.308, 9.286, 19.335], [1.785, 0.562, 23.418], [2.961, 3.373, 13.354], [4.91, 9.2, 20.313], [2.744, 8.126, 18.514], [5.194, 1.884, 17.267], [3.009, 9.4, 17.008], [0.637, 2.31, 23.84], [5.56, 4.058, 22.026], [3.327, 2.45, 18.242], [0.478, 4.538, 19.102], [4.455, 5.81, 22.308], [0.312, 4.058, 22.028], [5.9, 5.815, 23.831], [0.014, 7.703, 18.167], [8.272, 5.984, 16.496], [3.044, 7.562, 21.827], [5.559, 0.564, 22.026], [4.443, 2.312, 22.318], [7.254, 5.88, 19.995], [0.736, 1.348, 17.285], [1.402, 2.768, 18.836], [5.901, 9.309, 23.832], [4.29, 1.943, 19.927], [5.57, 7.562, 22.014], [2.237, 2.474, 16.262], [7.038, 0.563, 23.41], [6.926, 1.972, 19.968], [4.455, 9.312, 22.31], [9.132, 9.313, 18.519], [3.081, 2.313, 23.799], [1.04, 7.559, 19.882], [8.282, 4.051, 21.822], [7.373, 3.887, 19.866], [0.648, 5.814, 23.835], [2.502, 0.55, 18.076], [3.089, 9.313, 23.782], [9.139, 3.577, 18.99], [0.311, 0.565, 22.027], [3.03, 0.574, 21.832], [3.828, 6.291, 18.374], [10.062, 2.595, 16.127], [1.787, 4.057, 23.417], [8.332, 2.312, 23.79], [4.037, 4.354, 17.672], [0.322, 7.561, 22.018], [4.616, 6.192, 20.106], [8.295, 7.562, 21.817], [5.689, 0.453, 19.716], [5.618, 3.83, 16.317], [10.269, 9.134, 20.196], [0.647, 9.308, 23.834], [5.081, 2.59, 14.842], [4.561, 10.336, 15.452], [10.439, 5.124, 17.317], [9.65, 0.612, 18.152], [8.817, 8.512, 16.622], [7.315, 2.32, 13.571], [8.372, 9.907, 12.199], [2.989, 7.772, 15.742], [6.689, 6.825, 16.357], [7.853, 9.382, 15.361], [6.877, 4.052, 17.875], [1.023, 2.82, 14.53], [9.881, 6.889, 16.673], [4.671, 8.812, 13.212], [2.701, 6.252, 13.627], [5.151, 6.847, 13.607], [9.198, 9.922, 14.254], [7.444, 3.389, 15.449], [0.504, 9.939, 14.37], [1.179, 10.198, 16.042], [4.932, 10.011, 17.86], [6.685, 8.033, 15.082]]}, "structure_after_r2SCAN": {"cell_angstrom": [10.5, 10.5, 29.0], "elements": "O Si O O O O Si O O O Si O O O Si O O Si O Si O Si O O O Si O Si Si O Si Si O O O O Si O O O O O Si O O O O O Si Si Si Si O O O O O O O O Si O O Si Si Si O O Si O Si O Hf O O O Hf Hf Hf O O O Hf Hf O O O Hf Hf O O Hf O O O O Hf O O Hf Hf Hf O O O O O O Hf O Hf O O O O O Hf O Hf Hf O Hf O Hf O O O O O O Hf O Hf O O O O O Hf Hf O O O O O O O Tm Tm O Al Al O Tm Al O O Tm O O Al O O O", "tags": "10101111011001011011101010001011110111000010000100101010010000010110110022222221112212211212111112211222112221112121212121212121221122121211121111111111111111111111", "positions_angstrom": [[7.204, -0.191, 16.277], [9.276, 6.598, 8.877], [2.477, 0.222, 11.124], [2.996, 5.014, 5.16], [6.69, -0.118, 13.658], [7.546, 7.787, 12.185], [9.941, 4.354, 12.572], [10.284, 10.066, 11.375], [1.563, 6.036, 6.891], [8.579, 6.302, 10.297], [0.982, 0.572, 11.664], [9.256, 2.443, 7.444], [2.486, 1.594, 8.884], [4.232, 0.706, 12.988], [8.118, 1.306, 7.333], [7.368, 1.002, 11.364], [1.383, 8.328, 13.568], [5.619, 5.34, 8.431], [1.015, 0.686, 13.352], [3.418, 0.603, 9.87], [9.32, 3.048, 13.294], [3.418, 9.474, 7.414], [4.28, 4.992, 12.121], [8.483, 7.932, 8.358], [5.545, 2.99, 12.439], [4.455, 5.193, 5.862], [5.246, 6.572, 5.5], [1.819, 4.564, 6.227], [4.37, 2.272, 13.311], [4.248, 5.209, 7.52], [2.643, 4.644, 12.476], [0.84, 3.5, 10.336], [0.975, 4.388, 13.165], [10.038, 4.241, 10.964], [0.328, 7.123, 8.823], [6.724, 5.341, 12.137], [5.087, 9.982, 13.671], [0.642, 6.48, 15.25], [0.644, 3.569, 8.731], [4.739, 2.2, 7.577], [10.146, 8.079, 6.449], [4.772, 8.794, 6.838], [8.022, 6.327, 11.809], [6.522, 4.073, 7.911], [7.016, 1.912, 6.299], [3.622, 9.763, 9.016], [6.17, 6.789, 7.958], [4.923, 1.183, 10.197], [5.922, 2.996, 6.82], [5.887, 7.631, 6.585], [6.523, 1.666, 10.134], [8.675, 8.676, 6.933], [2.158, 4.296, 10.919], [8.685, 10.321, 6.981], [0.742, 2.053, 11.05], [0.257, 4.085, 6.124], [2.465, 3.141, 6.748], [9.148, 5.74, 12.835], [2.119, 8.528, 7.267], [7.323, 1.287, 8.748], [10.026, 3.853, 7.577], [3.101, 0.407, 6.681], [5.366, 3.873, 5.56], [5.648, 4.361, 11.28], [0.922, 7.451, 7.33], [5.655, 0.045, 16.523], [6.548, 3.272, 10.37], [9.201, 5.213, 7.978], [1.885, 7.087, 14.45], [5.309, 5.339, 9.979], [3.167, 1.871, 7.429], [7.318, 8.254, 6.095], [9.811, 1.752, 22.153], [8.456, 8.756, 23.613], [3.205, 5.252, 23.623], [8.455, 5.251, 23.615], [9.823, 5.25, 22.146], [7.154, 3.499, 23.252], [9.823, 8.753, 22.144], [10.324, 5.476, 20.094], [5.848, 6.696, 17.786], [5.568, 5.341, 15.416], [1.909, 7.001, 23.253], [7.16, 7.002, 23.244], [2.14, 5.327, 19.024], [8.397, 0.016, 21.663], [6.006, 1.754, 23.681], [8.778, 3.584, 16.758], [6.432, 7.033, 19.801], [3.147, 3.494, 21.672], [7.432, 8.778, 19.21], [1.901, 0.004, 23.26], [2.987, 3.117, 13.242], [5.026, 8.647, 20.156], [2.826, 7.691, 18.327], [5.246, 1.512, 17.112], [3.111, 9.021, 16.871], [0.753, 1.752, 23.682], [5.676, 3.499, 21.868], [3.435, 2.019, 18.178], [0.564, 4.094, 18.87], [4.571, 5.252, 22.15], [0.427, 3.499, 21.87], [6.015, 5.257, 23.673], [0.07, 7.225, 18.036], [8.328, 5.61, 16.367], [3.16, 7.004, 21.669], [5.675, 0.006, 21.868], [4.559, 1.753, 22.16], [7.33, 5.327, 19.922], [0.819, 0.953, 17.166], [1.501, 2.332, 18.74], [6.016, 8.75, 23.674], [4.441, 1.429, 19.802], [5.686, 7.003, 21.856], [2.279, 2.132, 16.162], [7.154, 0.005, 23.252], [7.076, 1.425, 19.818], [4.57, 8.754, 22.152], [9.248, 8.869, 18.387], [3.197, 1.755, 23.641], [1.125, 7.063, 19.732], [8.398, 3.493, 21.664], [7.472, 3.349, 19.712], [0.764, 5.255, 23.677], [2.608, 0.157, 17.919], [3.205, 8.755, 23.624], [9.237, 3.134, 18.804], [0.427, 0.006, 21.869], [3.146, 0.016, 21.674], [3.926, 5.858, 18.252], [10.083, 2.146, 16.024], [1.902, 3.499, 23.259], [8.448, 1.754, 23.632], [4.098, 3.934, 17.57], [0.438, 7.002, 21.86], [4.714, 5.677, 19.964], [8.411, 7.004, 21.659], [5.838, -0.099, 19.595], [5.652, 3.478, 16.216], [10.357, 8.621, 20.066], [0.763, 8.749, 23.676], [5.112, 2.299, 14.714], [4.635, 10.04, 15.314], [10.52, 4.69, 17.081], [9.804, 0.166, 18.123], [8.929, 8.133, 16.469], [7.338, 2.105, 13.437], [8.344, 9.701, 12.103], [3.109, 7.522, 15.485], [6.75, 6.45, 16.235], [7.929, 9.022, 15.258], [6.945, 3.611, 17.762], [1.06, 2.574, 14.469], [9.946, 6.488, 16.515], [4.706, 8.581, 13.07], [2.746, 6.02, 13.486], [5.134, 6.634, 13.577], [9.23, 9.615, 14.139], [7.467, 3.072, 15.328], [0.527, 9.655, 14.25], [1.241, 9.826, 15.911], [5.042, 9.601, 17.71], [6.711, 7.713, 15.017]]}, "notes_on_the_results": {"known_limit": "Where our DFT code holds a lanthanide's 4f shell in the core, it uses pslibrary's PAW files with an added f projector. That projector was set by agreement with VASP, so a repeat in VASP isn't wholly independent. "}, "run_times": ["melt and quench of 2 cells with the learned potential PET-MAD, 64 runs (164 atoms): 3,037 to 5,929 s each on 4 vCPUs (AMD EPYC, Intel Xeon).", "r²SCAN relaxation in our DFT code, 127 runs (164 atoms): 94 to 840 s each on 16 vCPUs (AMD EPYC, Intel Xeon).", "HSE06 single point in our DFT code, 4 runs (164 atoms): 530 to 1,198 s each on 16 vCPUs (AMD EPYC, Intel Xeon)."]}